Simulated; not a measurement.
{"formula": "TiRh4Al5", "space_group": "P4/mmm", "property": "magnetic ground state among collinear orders", "method": {"name": "r²SCAN", "program": "dft", "known_error": "On metals with no moment on V to Ni or in an f shell in our tests, it told rightly whether a magnet has a net moment or is an antiferromagnet in 4 of 7, gave moments to 7 of 18 that have no magnetic order, and made weak magnets' moments several times too large. Its competing phases and elements may have used any of our builds. Put on one zero, their energies agreed within 0.13 meV per atom in nine of ten, but about one magnetic run in fifty ended in another state."}, "notes": ["The moments are spins alone, and a site's is that within a sphere whose radius is about 0.4 of its atom's shortest bond."], "caution": "Some of these results are doubtful; see the notes after them.", "values": {"magnetic_order": "antiferromagnetic", "kind_of_order_is_decided_in_this_method": true, "net_moment_μB_per_formula_unit": 0.0, "site_moments_μB": {"Ti": [0.48, -0.48]}, "list_of_orders": [{"order": "the ground state's order (spins opposed in all of the Ti–Ti pairs at 2.96 Å and all at 15.76 Å)", "energy_meV_per_magnetic_atom": -7.4}, {"order": "spins opposed in all of the Ti–Ti pairs at 2.96 Å and none at 15.76 Å", "energy_meV_per_magnetic_atom": -5.5}, {"order": "no moments", "energy_meV_per_magnetic_atom": 0}]}, "structure": {"cell": {"a": 2.957, "c": 15.796}, "sites": [["Ti", "1a", 0, 0, 0], ["Rh", "2g", 0, 0, 0.2151], ["Rh", "2g", 0, 0, 0.4052], ["Al", "1d", 0.5, 0.5, 0.5], ["Al", "2h", 0.5, 0.5, 0.1197], ["Al", "2h", 0.5, 0.5, 0.309]], "relaxed_in": "r²SCAN", "starting_structure": "a calculated one from the Alexandria database"}, "ground_state": {"method": "r²SCAN", "program": "dft", "energy_above_hull_meV_per_atom": 26}, "notes_on_the_results": {"notes": ["By their coarse meshes of k-points, the list's energies can be several meV off.", "Spins are opposed in all of the Ti–Ti pairs at 2.96 Å and in none at 4.18 Å. The spins form alternating (111) layers, 2.1 Å apart. Only some starts reach its moments, and DFT often gives such a metal moments that the real one lacks, so this one's may not be real.", "This is the lowest state found from nine collinear starts. The list's distances and energies, per Ti, are from rougher runs with fewer k-points, on the structure relaxed from parallel spins. With the two compared states relaxed and with the full k-points, this state lies 6.6 meV per Ti below the state without moments."]}}